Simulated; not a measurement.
{"formula": "Ca2SnS4", "space_group": "Pnma", "property": "relaxed structure and formation energy", "method": {"name": "r²SCAN+rVV10", "program": "dft", "known_error": "On compounds with a large volume per atom in our tests, it missed measured formation enthalpies by 0.06 eV per atom and volumes by 1.7% on average. Its competing phases and elements may have used any of our builds. Put on one zero, their energies agreed within 0.13 meV per atom in nine of ten, but about one magnetic run in fifty ended in another state."}, "notes": ["A learned potential took the relaxation's first steps, and DFT finished it. No distortion of lower symmetry was looked for, except any that an order of spins or orbitals brings, so the crystal may be unstable against one.", "The values with spin–orbit coupling rest on a further run, with no atom moved. All the others leave it out.", "The hull is built from a list of measured and predicted phases of these elements, in the same method. Most of those were relaxed by a learned potential and then loosely by DFT, which in a few left the potential's cell as it was.", "A label such as Ca1 counts that element's sites, in the structure's order.", "The formation energy is relative to fcc Ca, grey Sn and orthorhombic S₈.", "The relaxed crystal is itself among the listed phases, one from the Materials Project.", "The gap in r²SCAN+rVV10 is typically 20 to 30% too narrow, by our tests."], "structure": {"cell": {"a": 13.862, "b": 8.155, "c": 6.542}, "sites": [["Ca", "4a", 0, 0, 0], ["Ca", "4c", 0.2284, 0.25, 0.4908], ["Sn", "4c", 0.4071, 0.25, 0.915], ["S", "4c", 0.0653, 0.25, 0.7393], ["S", "4c", 0.407, 0.25, 0.2766], ["S", "8d", 0.1695, 0.5212, 0.2485]], "relaxed_in": "r²SCAN+rVV10", "before_relaxation": {"source": "a calculated one from the Materials Project", "space_group": "Pnma", "cell": {"a": 13.975, "b": 8.22, "c": 6.563}, "sites": [["Ca", "4a", 0, 0, 0], ["Ca", "4c", 0.2282, 0.25, 0.4898], ["Sn", "4c", 0.4071, 0.25, 0.9145], ["S", "4c", 0.0643, 0.25, 0.7379], ["S", "4c", 0.4069, 0.25, 0.2756], ["S", "8d", 0.169, 0.5229, 0.2486]]}}, "values": {"formation_energy_eV_per_atom": -1.622, "energy_above_hull_meV_per_atom": 22, "cohesive_energy_eV_per_atom": 4.51, "band_gap_eV": 2.77, "gap_is_direct": true, "least_direct_gap_eV": 2.77, "density_g_per_cm3": 2.94, "volume_Å3_per_atom": 26.41, "magnetic_order": "none", "formation_energy_with_spin_orbit_eV_per_atom": -1.62, "band_gap_with_spin_orbit_eV": 2.76, "least_direct_gap_with_spin_orbit_eV": 2.76, "dimensions_of_bonding": 3, "is_polar": false, "nearest_neighbours_Å": {"Sn–S": 2.37, "Ca–S": 2.78}, "neighbours": {"Ca1": "6 S (2 at 2.81, 2 at 2.82 and 2 at 2.86 Å) [CaS₆ octahedron, angles 83 to 97°]", "Ca2": "6 S at 2.78 to 2.89 Å [CaS₆ octahedron, angles 81 to 102°]", "Sn": "4 S (1 at 2.37 and 3 at 2.41 Å) [SnS₄ tetrahedron, angles 102 to 117°]", "S1": "1 Sn at 2.41 Å and 3 Ca (1 at 2.78 and 2 at 2.81 Å)", "S2": "1 Sn at 2.37 Å and 3 Ca (2 at 2.82 and 1 at 2.85 Å)", "S3": "1 Sn at 2.41 Å and 3 Ca (1 at 2.84, 1 at 2.86 and 1 at 2.89 Å)"}, "shortest_distances_of_other_pairs_Å": {"Ca–Sn": 3.63}, "lowest_mixture_of_other_formulas": [{"formula": "CaS", "space_group": "Fm-3m", "share_of_atoms": 0.571, "formation_energy_eV_per_atom": -2.485, "structure_is_from": "the Materials Project"}, {"formula": "SnS2", "space_group": "P-3m1", "share_of_atoms": 0.429, "formation_energy_eV_per_atom": -0.521, "structure_is_from": "the Materials Project"}], "energy_above_that_mixture_meV_per_atom": 22}, "measured": ["Measured on Ca2SnS4 (orthorhombic): band gap 2.32 eV.", "Measured: density 2.9256 g/cm³ (orthorhombic, calculated from X-ray cell)."], "notes_on_the_results": {"notes": ["Through its 6 S, Ca1 shares edges with 4 Ca and 2 Sn, and corners with 4 Ca (Ca–S–Ca 120 to 128°) and 2 Sn. Through its 6 S, Ca2 shares edges with 2 Ca and 1 Sn, and corners with 8 Ca (Ca–S–Ca 120 to 133°) and 4 Sn. Through its 4 S, Sn shares edges with 3 Ca, and corners with 6 Ca.", "Another structure of this formula, one from the Materials Project in space group Pbam, lies 5 meV per atom below the crystal, which counts as a tie, and its volume is about 14% smaller.", "No moments survive from a start with parallel spins.", "The band gap is direct, at Γ."]}, "run_times": {"relaxation_and_ground_state": ["r²SCAN+rVV10 single point, 2 runs (28 atoms): 10 s (60 k-points) and 12 s (18 k-points, spin-polarised) on 16 vCPUs (AMD EPYC).", "r²SCAN+rVV10 single point (28 atoms, 8 k-points): 13 s on 4 vCPUs (AMD EPYC).", "r²SCAN+rVV10 relaxation (28 atoms, 18 k-points, 5 steps): 15 s on 16 vCPUs (AMD EPYC).", "r²SCAN+rVV10 single point with band energies, 4 runs (28 atoms, 18 k-points): from 12 s (bands at 27 k-points) to 34 s (bands at 80 k-points) on 16 vCPUs (AMD EPYC), summing to 73 s.", "r²SCAN+rVV10+SOC single point with band energies (28 atoms, 8 k-points, bands at 12 k-points): 18 s on 16 vCPUs (AMD EPYC).", "Together these used 35 vCPU-minutes."]}}